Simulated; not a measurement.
{"formula": "MgTi4", "space_group": "Immm", "property": "magnetic ordering temperature, exchange couplings and magnons", "method": {"name": "r²SCAN linear response, with a classical Monte Carlo", "program": "The DFT code and UppASD 6.0.2"}, "notes": ["The spins are turned slightly, with all the electrons free to relax, and the energy is mapped on E = −Σ J e·e over pairs of unit vectors, so a positive J favours parallel spins.", "The model leaves out anisotropy, which can hold a collinear order against a small gain.", "The Curie–Weiss temperature is much rougher than an ordering temperature, and can have the wrong sign where couplings compete.", "A coupling's neighbours are the number of such pairs that an atom of its first site has, on average.", "An element's sites are numbered as they come in the structure.", "The remaining notes are on the crystal's structure and ground state.", "r²SCAN can give a metal moments that are too large, or that the real one lacks, and can choose the wrong order."], "caution": "Some of these results are doubtful; see the notes after them.", "values": {"neel_temperature_K": null, "mean_field_temperature_K": null, "curie_weiss_temperature_K": 52, "model_keeps_the_order": false, "magnon_bandwidth_meV": null, "mean_spins_with_what_they_induce_μB": {"Ti2": 1.27}, "chief_couplings": [{"pair": "Ti2–Ti2", "distance_Å": 2.97, "neighbours": 2, "spins": "opposed", "J_meV": -10.5}, {"pair": "Ti2–Ti2", "distance_Å": 3.22, "neighbours": 1, "spins": "parallel", "J_meV": 12.4}, {"pair": "Ti2–Ti2", "distance_Å": 4.2, "neighbours": 2, "spins": "opposed", "J_meV": 4.3}, {"pair": "Ti2–Ti2", "distance_Å": 4.38, "neighbours": 2, "spins": "opposed", "J_meV": -8.4}, {"pair": "Ti2–Ti2", "distance_Å": 5.14, "neighbours": 4, "spins": "parallel", "J_meV": 19.0}, {"pair": "Ti2–Ti2", "distance_Å": 5.93, "neighbours": 2, "spins": "parallel", "J_meV": 5.1}, {"pair": "Ti2–Ti2", "distance_Å": 7.7, "neighbours": 4, "spins": "half opposed", "J_meV": -8.9}, {"pair": "Ti2–Ti2", "distance_Å": 8.77, "neighbours": 2, "spins": "parallel", "J_meV": -7.8}, {"pair": "Ti2–Ti2", "distance_Å": 8.77, "neighbours": 2, "spins": "opposed", "J_meV": -5.3}, {"pair": "Ti2–Ti2", "distance_Å": 8.77, "neighbours": 4, "spins": "half opposed", "J_meV": 3.8}]}, "structure": {"cell": {"a": 2.966, "b": 4.196, "c": 14.813}, "sites": [["Mg", "2a", 0, 0, 0], ["Ti", "4i", 0, 0, 0.2039], ["Ti", "4i", 0, 0, 0.3911]], "relaxed_in": "r²SCAN", "starting_structure": "a calculated one from the Alexandria database"}, "ground_state": {"method": "r²SCAN", "program": "dft", "energy_above_hull_meV_per_atom": 95, "magnetic_order": "antiferromagnetic"}, "notes_on_the_results": {"notes": ["In this calculation it is a metal.", "All of one atom's couplings add up to: Ti2 +120 meV. In such a sum each counts as positive where it favours this order. The model fades them out between 12 and 24 Å, and each sum is of the faded ones, though the chief couplings are given whole. Pairs that the crystal's symmetry relates have different couplings in this order, which no Heisenberg model on a rigid lattice would give. The couplings are therefore averaged, and then add up to: Ti2 +116 meV. In the model, parallel spins lie 51 meV per spin above this order, with the structure held.", "Cooled in UppASD, the model ends in a spiral or canted state, 6.9 meV per spin below this order. That gain is 10.7% of the cooled state's energy. In that state the Ti2–Ti2 pairs at 2.97 Å that are opposed in this order have a mean cosine of +0.81, and the Ti2–Ti2 pairs at 7.70 Å that are parallel in this order have a mean cosine of −0.95. That is for the averaged couplings. With those that were calculated, a small turn lowers this order's energy markedly, so a canted state or another order may lie lower.", "In a classical Monte Carlo (UppASD) the cooled state orders at 352 K, against 499 K in mean field. Since that state isn't the collinear order that was calculated, neither of its temperatures is given as a value. Couplings from small turns may not hold so far from the calculated order, so they suggest only that turning some spins would lower it.", "The response is on a k-mesh of 480 points, with a smearing of 0.1 eV.", "A metal's distant couplings converge slowly. In our test on 142 metals of up to 16 atoms, by the force theorem, a k-mesh 1.5 times as fine, with the couplings faded out by 36 Å, changed the mean-field temperature by a median 1%. It changed those stiffnesses and magnon speeds that we would give as values by a median 3%, and one in ten by over 14%, and it reversed the order's stability against small turns in 9 of the metals."]}, "run_times": {"this_property": ["r²SCAN single point (10 atoms, 108 k-points, spin-polarised, light settings): 27 s on 4 vCPUs (Intel Xeon).", "r²SCAN single point with exchange couplings (10 atoms, 480 k-points, spin-polarised): 28 min on 16 vCPUs (Intel Xeon).", "UppASD, classical Heisenberg Monte Carlo temperature scan with the model's ground state (4 spins and 2,458 couplings per cell, supercells of some thousands of spins): 4.9 min on 4 vCPUs (AMD EPYC).", "Together these used 7.7 vCPU-hours."]}}